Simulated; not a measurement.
{"material": "amorphous SiO₂", "defect": "Co in place of Si", "method": "These results are calculated by density functional theory, in the hybrid HSE06 unless a key names another functional. The film is modelled by 6 periodic cells, with no surface, which were chosen from 12 for a low energy, a wide gap and few dangling bonds. First the learned potential PET-MAD-S 1.6 quenched them from the melt at about 80 K/ps, with springs to keep hot anions from pairing. r²SCAN then aged each by keeping whichever of over 100 local disturbances lowered it, and r²SCAN+rVV10 relaxed it to zero stress. Plain r²SCAN then relaxed its atoms once more. Each site is a random Si atom of a cell. The film only relaxes about the defect, and isn't melted or annealed with it, so an impurity that was there during growth may be bonded otherwise. Our plane-wave PAW DFT code relaxed each charge at fixed volume and spin, first in r²SCAN (500 eV) from distorted starts and from the neighbouring charges' structures, and then in HSE06 (450 eV) from the best of those, at the k-point (¼, ¼, ¼), with Γ too for the band edges. Spin–orbit coupling and zero-point motion are left out. Charged cells have Kumagai and Oba's correction, and vertical levels that of Gake et al., both in our own code, with the film's dielectric constants from perturbation theory in r²SCAN, at Γ in one to three of its cells.", "known_error": "In our tests, mostly on vacancies, H and main-group guests in oxides and nitrides, a site's thermodynamic level in HSE06 moved by 0.05 eV in VASP at the same structures (root mean square), by 0.2 in a cell four times as large, and by 0.2 with 60% more starts, which moved a mean of six sites by 0.1. Most hardly moved, and a few by 1 eV or more. Those starts moved HSE06's vertical levels by 0.4 eV, and formation energies in both HSE06 and r²SCAN by 0.2, apart from two sites in Si₃N₄. Where we compared them, HSE06's gaps of such cells lay from about 1.5 eV under measured ones (SiO₂ and AlN) to about 1 over (Nb₂O₅), so whether a level near an edge is in a real film's gap isn't settled.", "check_against_measurements": "In HSE06, eleven vertical levels in amorphous oxides were 0.9 eV from measured absorption, photoemission and detrapping energies (root mean square), which misses our bar of 0.6, though an absorption also has the attraction that these leave out. The error in a change was 1.2 eV, against 2.1 for predicting none. HSE06's thermodynamic levels in two silicate glasses failed against redox potentials in melts: under 80% of pairs were in order, and changes were worse than predicting none. A melt compensates each charge and these cells don't, and the errors follow the defect's charge, by about 1 eV for each unit.", "warnings": ["Some of these results are doubtful; see the notes after them."], "definitions": "A level is the Fermi level at which two relaxed charges are equal in energy, whatever barrier lies between them. A vertical level keeps the atoms of its first charge, and has no attraction between electron and hole. Each method's edges are its own highest filled and lowest empty levels of the same cell with nothing added. They can be tail states, and they and the film's own traps can lie on the miscoordinated atoms that a fast quench leaves. U is the level at which a charge gains an electron less that at which it loses one. It is given only at sites where every carrier is on or beside the defect, and the spin on the Co changes in both steps with no bond between anions made or broken, so its mean needn't be the difference of the mean levels. A carrier counts as spread if under about half of it lies in a sphere of 15 atoms' volume. So small a cell can't hold a shallow, hydrogen-like state. A state with no unpaired electron is spin-restricted. Each method has its own state of each charge, which is the lowest that it found, except that one with a spread carrier has to be 0.7 eV lower to count, and one with a carrier trapped elsewhere 0.5 eV. Charges that weren't tried can be lower, as the film itself can trap further carriers. A bond is any contact within 0.45 Å of the covalent radii's sum that no third atom bridges at over 80°. Formation energies have the Fermi level at the method's own valence edge, and exchange atoms with fcc Co and Si. They leave out what the glass itself gained, where undoing the defect shows a gain. If the Co held all the change, its formal valence would be the charge plus 4. An atom's spin or share is that in its Voronoi cell.", "charges_tried": ["+1", "0", "−1", "−2"], "charges_left_out_as_too_large_for_the_cell": ["−3"], "site": "1 of 6", "place_angstrom": [10.56, 10.31, 2.19], "bonds_of_the_Si_that_was_there_in_r2scan": "O at 1.61, O at 1.62, O at 1.62, O at 1.63 Å", "the_host_cells_atoms_by_number_of_bonds_in_r2scan": {"O": {"2": 72}, "Si": {"4": 36}}, "structure_before_relaxing_made_from_the_r2scan_host": {"lattice_angstrom": [[11.376, -0.183, 0.083], [-0.183, 11.779, 0.377], [0.083, 0.377, 11.96]], "positions_angstrom": {"O1": [1.97, 9.82, 11.91], "O2": [2.3, 9.64, 4.19], "O3": [10.48, 2.21, 10.49], "O4": [1.3, 4.61, 3.98], "O5": [5.87, 3.27, 6.01], "O6": [4.55, 8.43, 3.78], "O7": [4.61, 11.02, 4.01], "O8": [11.03, 9.3, 10.87], "O9": [1.16, 7.24, 3.78], "O10": [1.61, 10.75, 9.49], "O11": [3.93, 6.27, 11.7], "O12": [4.97, 10.13, 6.44], "O13": [10.45, 5.49, 7.13], "O14": [9.49, 6.19, 12.12], "O15": [6.29, 6.56, 4.25], "O16": [8.74, 8.62, 4.32], "O17": [3.85, 6.69, 9.14], "O18": [0.23, 9.35, 2.57], "O19": [5.28, 1.68, 1.22], "O20": [6.49, 10.69, 10.13], "O21": [9.2, 9.83, 6.56], "O22": [8.81, 4.47, 2.39], "O23": [4.32, 10.02, 8.95], "O24": [0.41, 2.1, 4.07], "O25": [6.4, 5.69, 6.76], "O26": [2.71, 11.08, 7.15], "O27": [5.01, 6.68, 1.91], "O28": [6.47, 3.86, 8.61], "O29": [10.86, 10.85, 0.69], "O30": [0.01, 9.15, 5.22], "O31": [6.12, 5.9, 10.27], "O32": [1.33, 6.48, 8.06], "O33": [1.57, 1.25, 7.79], "O34": [4.58, 4.18, 1.63], "O35": [8.68, 10.7, 11.4], "O36": [2.53, 0.57, 12.23], "O37": [7.26, 2.81, 3.79], "O38": [0.4, 1.68, 1.44], "O39": [8.39, 0.94, 9.36], "O40": [8.34, 3.88, 6.79], "O41": [9.13, 7.06, 2.36], "O42": [0.98, 3.34, 6.29], "O43": [11.14, 4.56, 11.08], "O44": [3.51, 9.99, 1.9], "O45": [5.22, 8.38, 10.73], "O46": [10.27, 3.97, 5.01], "O47": [10.62, 11.44, 3.35], "O48": [2.98, 8.46, 7.41], "O49": [6.85, 8.41, 2.46], "O50": [8.49, 4.7, 10.19], "O51": [8.59, 6.02, 5.35], "O52": [1.84, 8.19, 9.87], "O53": [10.85, 8.11, 7.69], "O54": [10.34, 6.46, 9.56], "O55": [6.0, 0.86, 5.24], "O56": [10.48, 1.89, 7.87], "O57": [2.49, 5.82, 1.98], "O58": [6.36, 3.37, 11.1], "O59": [7.77, 2.43, 1.17], "O60": [2.82, 2.29, 1.79], "O61": [9.56, 1.97, 2.91], "O62": [0.11, 10.85, 7.28], "O63": [9.08, 9.69, 2.03], "O64": [10.58, 11.65, 9.97], "O65": [0.95, 3.55, 8.92], "O66": [7.04, 0.82, 11.59], "O67": [11.23, 5.51, 2.11], "O68": [4.67, 2.54, 3.69], "O69": [4.29, 10.86, 11.42], "O70": [7.08, 10.49, 5.05], "O71": [1.66, 2.88, 11.32], "O72": [7.17, 8.11, 6.27], "Si73": [8.43, 8.43, 2.76], "Si74": [10.99, 1.27, 2.9], "Si75": [2.52, 7.44, 8.6], "Si76": [9.83, 5.47, 10.72], "Si77": [10.29, 10.69, 11.25], "Si78": [1.83, 1.63, 0.7], "Si79": [5.08, 9.95, 10.34], "Si80": [6.75, 4.14, 7.05], "Si81": [5.96, 2.37, 4.67], "Si82": [9.43, 4.84, 6.08], "Si83": [3.73, 9.78, 3.46], "Si84": [5.6, 11.08, 5.29], "Si85": [8.33, 2.94, 2.59], "Si86": [7.11, 6.62, 5.65], "Si87": [11.09, 6.58, 8.14], "Si88": [2.96, 10.51, 0.49], "Si89": [1.41, 11.43, 8.04], "Si90": [4.35, 2.66, 2.11], "Si91": [10.75, 9.39, 6.72], "Si92": [0.4, 3.38, 10.44], "Si93": [3.75, 9.9, 7.46], "Si94": [4.8, 6.82, 10.46], "Si95": [0.4, 3.55, 4.8], "Si96": [1.25, 9.54, 10.5], "Si97": [0.92, 8.83, 3.95], "Si98": [9.98, 1.26, 9.28], "Si99": [6.57, 1.88, 0.26], "Si100": [9.66, 5.68, 1.75], "Si101": [1.19, 5.85, 2.94], "Si102": [0.66, 2.57, 7.66], "Si103": [8.03, 9.31, 5.59], "Si104": [5.67, 7.51, 3.1], "Si105": [7.53, 11.69, 10.82], "Si106": [3.94, 5.63, 1.33], "Si107": [6.88, 4.48, 10.05], "Co108": [10.56, 10.31, 2.19]}}, "gap_in_hse06_ev": 7.56, "gap_in_r2scan_ev": 6.42, "levels": [{"charges": "+1/0", "above_valence_edge_in_hse06_ev": 0.35, "below_conduction_edge_in_hse06_ev": 7.21, "above_valence_edge_in_r2scan_ev": 0.14}, {"charges": "0/−1", "above_valence_edge_in_hse06_ev": 2.64, "below_conduction_edge_in_hse06_ev": 4.93, "above_valence_edge_in_r2scan_ev": 2.43}, {"charges": "−1/−2", "above_valence_edge_in_hse06_ev": 5.47, "below_conduction_edge_in_hse06_ev": 2.1, "above_valence_edge_in_r2scan_ev": 4.89}], "vertical_levels": [{"from_charge": "+1", "to_charge": "0", "above_valence_edge_in_hse06_ev": 2.05, "below_conduction_edge_in_hse06_ev": 5.51}, {"from_charge": "0", "to_charge": "−1", "above_valence_edge_in_hse06_ev": 3.65, "below_conduction_edge_in_hse06_ev": 3.91}, {"from_charge": "−1", "to_charge": "0", "above_valence_edge_in_hse06_ev": 1.66, "below_conduction_edge_in_hse06_ev": 5.9}, {"from_charge": "−1", "to_charge": "−2", "above_valence_edge_in_hse06_ev": 6.69, "below_conduction_edge_in_hse06_ev": 0.88}, {"from_charge": "−2", "to_charge": "−1", "above_valence_edge_in_hse06_ev": 4.32, "below_conduction_edge_in_hse06_ev": 3.24}], "u_by_charge_in_hse06_ev": {"0": 2.28, "−1": 2.83}, "states_in_hse06": [{"charge": "+1", "unpaired_electrons": 4, "carriers": "on or beside the defect", "lowest_of_the_charges_tried_at_fermi_levels": "below 0.35 eV", "formation_energy_in_r2scan_ev": 7.04, "correction_included_in_hse06_ev": 0.44, "bonds_of_the_added_Co": "O at 1.72, O at 1.77, O at 1.80, O at 1.92, O at 2.02 Å", "atoms_with_most_spin": [{"atom": "Co108", "spin": 2.43}, {"atom": "O63", "spin": 0.84, "from_the_added_atom_angstrom": 1.9, "bonds": "Si at 1.69, Co at 1.92 Å"}, {"atom": "O18", "spin": 0.42, "from_the_added_atom_angstrom": 1.7, "bonds": "Si at 1.66, Co at 1.72 Å"}, {"atom": "O16", "spin": 0.12, "from_the_added_atom_angstrom": 3.3, "bonds": "Si at 1.59, Si at 1.63 Å"}], "other_minima": [{"uncorrected_energy_over_this_in_hse06_ev": 0.06, "unpaired_electrons": 2}, {"uncorrected_energy_over_this_in_hse06_ev": 0.08, "unpaired_electrons": 4}, {"uncorrected_energy_over_this_in_hse06_ev": 0.21, "unpaired_electrons": 2}, {"uncorrected_energy_over_this_in_hse06_ev": 0.23, "unpaired_electrons": 4}, {"uncorrected_energy_over_this_in_hse06_ev": 0.66, "unpaired_electrons": 0}], "unpaired_electrons_tried_in_either_method": [0, 2, 4], "starts": {"HSE06": 10, "r²SCAN": 26}, "largest_force_ev_per_angstrom": 0.017, "relaxed_positions_of_atoms_that_moved_over_0.15_angstrom": {"O2": [2.4, 9.53, 4.3], "O3": [10.38, 2.05, 10.56], "O9": [1.04, 7.31, 3.67], "O16": [8.77, 8.85, 4.14], "O18": [0.36, 9.67, 2.69], "O22": [8.68, 4.62, 2.37], "O24": [0.43, 2.17, 4.26], "O29": [10.92, 10.89, 0.5], "O34": [4.4, 4.12, 1.51], "O38": [0.51, 0.95, 1.84], "O41": [9.33, 7.23, 2.22], "O42": [0.95, 3.45, 6.46], "O43": [10.99, 4.44, 11.15], "O47": [10.17, 11.54, 3.79], "O49": [6.9, 8.31, 2.29], "O60": [2.79, 2.12, 1.92], "O61": [9.79, 2.27, 2.75], "O63": [9.0, 9.96, 2.03], "O64": [10.47, 11.54, 9.86], "O65": [0.96, 3.38, 9.14], "O71": [1.34, 2.74, 11.7], "O72": [7.19, 8.18, 6.07], "Si74": [10.94, 1.28, 3.21], "Si78": [1.82, 1.38, 0.87], "Si92": [0.26, 3.24, 10.6], "Si95": [0.42, 3.65, 4.96], "Co108": [10.73, 10.78, 2.25]}}, {"charge": "0", "unpaired_electrons": 5, "carriers": "on or beside the defect", "lowest_of_the_charges_tried_at_fermi_levels": "above 0.35 eV and below 2.64 eV", "formation_energy_in_r2scan_ev": 7.18, "bonds_of_the_added_Co": "O at 1.76, O at 1.76, O at 1.78, O at 1.81 Å", "atoms_with_most_spin": [{"atom": "Co108", "spin": 3.37}, {"atom": "O63", "spin": 0.41, "from_the_added_atom_angstrom": 1.8, "bonds": "Si at 1.61, Co at 1.76 Å"}, {"atom": "O18", "spin": 0.38, "from_the_added_atom_angstrom": 1.8, "bonds": "Si at 1.63, Co at 1.76 Å"}, {"atom": "O29", "spin": 0.35, "from_the_added_atom_angstrom": 1.8, "bonds": "Si at 1.63, Co at 1.78 Å"}], "other_minima": [{"uncorrected_energy_over_this_in_hse06_ev": 0.41, "unpaired_electrons": 3}], "unpaired_electrons_tried_in_either_method": [1, 3, 5], "starts": {"HSE06": 3, "r²SCAN": 16}, "largest_force_ev_per_angstrom": 0.029, "relaxed_positions_of_atoms_that_moved_over_0.15_angstrom": {"O22": [8.64, 4.52, 2.31], "O24": [0.38, 2.07, 4.33], "O27": [4.83, 6.68, 2.01], "O29": [10.8, 10.99, 0.54], "O36": [2.71, 0.57, 12.2], "O37": [7.46, 2.65, 3.81], "O38": [0.67, 1.15, 1.84], "O42": [1.0, 3.49, 6.43], "O47": [10.2, 11.53, 3.66], "O49": [6.82, 8.26, 2.41], "O57": [2.39, 5.67, 1.92], "O59": [7.87, 2.26, 1.21], "O61": [9.89, 2.3, 2.73], "O63": [8.94, 9.68, 1.89], "O65": [1.02, 3.41, 9.09], "O67": [11.16, 5.38, 2.13], "O68": [4.84, 2.61, 3.64], "O69": [4.41, 10.74, 11.54], "O71": [1.43, 2.79, 11.61], "Si74": [11.02, 1.24, 3.13], "Si78": [1.9, 1.49, 0.86], "Si92": [0.33, 3.29, 10.56], "Co108": [10.47, 10.47, 2.22]}}, {"charge": "−1", "unpaired_electrons": 4, "carriers": "on or beside the defect", "lowest_of_the_charges_tried_at_fermi_levels": "above 2.64 eV and below 5.47 eV", "formation_energy_in_r2scan_ev": 9.61, "correction_included_in_hse06_ev": 0.36, "bonds_of_the_added_Co": "O at 1.83, O at 1.84, O at 1.85, O at 1.86 Å", "atoms_with_most_spin": [{"atom": "Co108", "spin": 3.21}, {"atom": "O47", "spin": 0.19, "from_the_added_atom_angstrom": 1.9, "bonds": "Si at 1.59, Co at 1.86 Å"}, {"atom": "O63", "spin": 0.18, "from_the_added_atom_angstrom": 1.8, "bonds": "Si at 1.57, Co at 1.84 Å"}, {"atom": "O29", "spin": 0.18, "from_the_added_atom_angstrom": 1.8, "bonds": "Si at 1.59, Co at 1.85 Å"}], "other_minima": [{"uncorrected_energy_over_this_in_hse06_ev": 0.44, "unpaired_electrons": 2}], "unpaired_electrons_tried_in_either_method": [0, 2, 4], "starts": {"HSE06": 2, "r²SCAN": 19}, "largest_force_ev_per_angstrom": 0.024, "relaxed_positions_of_atoms_that_moved_over_0.15_angstrom": {"O2": [2.51, 9.22, 4.3], "O3": [10.33, 2.18, 10.46], "O6": [5.0, 8.66, 3.75], "O7": [4.46, 11.07, 4.17], "O9": [1.09, 7.1, 3.59], "O16": [8.52, 8.63, 4.13], "O18": [0.49, 9.51, 2.63], "O21": [9.23, 9.78, 6.36], "O22": [8.61, 4.5, 2.35], "O23": [4.18, 10.05, 9.04], "O24": [0.33, 2.03, 4.39], "O27": [4.65, 6.68, 2.18], "O29": [10.8, 11.07, 0.49], "O30": [0.09, 8.93, 5.2], "O35": [8.65, 10.67, 11.19], "O37": [7.4, 2.64, 3.82], "O38": [0.66, 1.18, 1.9], "O39": [8.33, 0.96, 9.22], "O41": [9.4, 7.02, 2.41], "O42": [1.01, 3.49, 6.43], "O47": [10.19, 11.48, 3.73], "O49": [6.95, 7.9, 2.13], "O57": [2.35, 5.53, 1.84], "O59": [7.86, 2.26, 1.21], "O61": [9.84, 2.25, 2.8], "O63": [8.96, 9.59, 1.76], "O64": [10.52, 11.65, 9.8], "O65": [1.02, 3.35, 9.09], "O67": [11.16, 5.18, 2.1], "O69": [4.39, 10.76, 11.55], "O71": [1.36, 2.75, 11.61], "Si73": [8.46, 8.32, 2.55], "Si74": [10.97, 1.17, 3.19], "Si78": [1.84, 1.48, 0.88], "Si92": [0.29, 3.27, 10.54], "Si97": [1.01, 8.7, 3.89], "Si101": [1.12, 5.67, 2.87], "Co108": [10.51, 10.46, 2.21]}}, {"charge": "−2", "unpaired_electrons": 3, "carriers": "on or beside the defect", "lowest_of_the_charges_tried_at_fermi_levels": "above 5.47 eV", "formation_energy_in_r2scan_ev": 14.5, "correction_included_in_hse06_ev": 1.54, "bonds_of_the_added_Co": "O at 1.92, O at 1.95, O at 1.98, O at 1.99 Å", "atoms_with_most_spin": [{"atom": "Co108", "spin": 2.73}], "unpaired_electrons_tried_in_either_method": [1, 3], "starts": {"HSE06": 2, "r²SCAN": 15}, "largest_force_ev_per_angstrom": 0.027, "relaxed_positions_of_atoms_that_moved_over_0.15_angstrom": {"O2": [2.71, 8.99, 4.32], "O3": [10.23, 2.2, 10.42], "O4": [1.36, 4.35, 3.99], "O6": [5.23, 8.71, 3.63], "O7": [4.48, 11.03, 4.19], "O9": [1.14, 6.95, 3.73], "O12": [5.01, 10.14, 6.58], "O13": [10.39, 5.47, 7.32], "O15": [6.38, 6.45, 4.17], "O16": [8.44, 8.81, 3.88], "O18": [0.71, 9.36, 2.65], "O20": [6.41, 10.71, 9.99], "O21": [9.3, 9.71, 6.22], "O22": [8.64, 4.36, 2.36], "O23": [4.16, 10.03, 9.04], "O24": [0.26, 1.96, 4.5], "O27": [4.66, 6.71, 2.17], "O29": [10.88, 11.2, 0.45], "O30": [0.28, 8.87, 5.26], "O33": [1.53, 1.21, 7.63], "O35": [8.62, 10.78, 11.23], "O36": [2.68, 0.54, 12.32], "O37": [7.34, 2.56, 3.81], "O38": [0.69, 1.18, 2.04], "O39": [8.27, 0.96, 9.15], "O41": [9.38, 6.83, 2.62], "O42": [1.02, 3.49, 6.47], "O46": [10.35, 4.07, 5.1], "O47": [10.24, 11.34, 3.87], "O49": [7.04, 7.77, 1.94], "O54": [10.39, 6.55, 9.69], "O55": [5.85, 0.9, 5.37], "O57": [2.38, 5.5, 1.87], "O59": [7.85, 2.18, 1.2], "O61": [9.79, 2.08, 2.87], "O63": [9.27, 9.21, 1.41], "O64": [10.47, 11.65, 9.79], "O65": [1.0, 3.29, 9.13], "O66": [6.95, 0.85, 11.41], "O67": [11.2, 5.08, 2.14], "O69": [4.36, 10.79, 11.55], "O70": [7.07, 10.66, 5.12], "O71": [1.26, 2.68, 11.65], "O72": [7.19, 8.19, 6.05], "Si73": [8.57, 8.22, 2.38], "Si74": [10.94, 1.02, 3.3], "Si78": [1.78, 1.44, 0.92], "Si83": [3.93, 9.66, 3.51], "Si85": [8.4, 2.78, 2.59], "Si91": [10.81, 9.28, 6.56], "Si92": [0.22, 3.21, 10.56], "Si95": [0.41, 3.49, 4.96], "Si97": [1.16, 8.58, 3.92], "Si98": [9.87, 1.24, 9.16], "Si100": [9.67, 5.49, 1.84], "Si101": [1.16, 5.57, 2.92], "Si103": [8.03, 9.38, 5.3], "Si104": [5.86, 7.4, 2.96], "Si105": [7.47, 11.72, 10.65]}}], "notes_on_the_results": {"warnings": ["HSE06 often shares a hole between two O in silica, as at five of our six sites of Al there, where spin resonance finds it on one."]}}